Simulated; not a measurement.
{"formula": "ScNiRhZn", "space_group": "F-43m", "property": "relaxed structure and formation energy", "method": {"name": "r²SCAN", "program": "dft", "known_error": "On alloys and other crystals with few anions or none in our tests, it missed measured formation enthalpies by 0.05 eV per atom and volumes by 1.5% on average. Its competing phases and elements may have used any of our builds. Put on one zero, their energies agreed within 0.13 meV per atom in nine of ten, but about one magnetic run in fifty ended in another state."}, "notes": ["A learned potential took the relaxation's first steps, and DFT finished it. No distortion of lower symmetry was looked for, except any that an order of spins or orbitals brings, so the crystal may be unstable against one.", "The hull is built from a list of measured and predicted phases of these elements, in the same method. Most of those were relaxed by a learned potential and then loosely by DFT, which in a few left the potential's cell as it was.", "In our tests the cohesive energies of 22 transition metals missed by 0.4 eV per atom on average, and a compound carries its elements' errors in proportion.", "The states at the Fermi level are averaged over about 0.1 eV.", "The formation energy is relative to hcp Sc (ferromagnetic in r²SCAN, unlike the real metal; the moments lower that metal by about 40 meV per Sc atom), ferromagnetic fcc Ni, fcc Rh and hcp Zn.", "Our list of phases has no other structure of this formula, so none was compared."], "values": {"formation_energy_eV_per_atom": -0.613, "energy_above_hull_meV_per_atom": 51, "cohesive_energy_eV_per_atom": 4.51, "band_gap_eV": 0.0, "states_at_fermi_level_per_eV_per_atom": 0.48, "unenhanced_sommerfeld_coefficient_mJ_per_K2_per_mol_of_atoms": 1.14, "density_g_per_cm3": 8.0, "volume_Å3_per_atom": 14.11, "magnetic_order": "none", "dimensions_of_bonding": 3, "is_polar": false, "nearest_neighbours_Å": {"Ni–Zn": 2.64, "Sc–Ni": 2.64, "Sc–Rh": 2.64}, "neighbours": {"Sc": "4 Ni at 2.64 Å, 4 Rh at 2.64 Å and 6 Zn at 3.04 Å", "Ni": "4 Zn at 2.64 Å, 4 Sc at 2.64 Å and 6 Rh at 3.04 Å", "Rh": "4 Sc at 2.64 Å, 4 Zn at 2.64 Å and 6 Ni at 3.04 Å", "Zn": "4 Ni at 2.64 Å, 4 Rh at 2.64 Å and 6 Sc at 3.04 Å"}, "lowest_mixture_of_other_formulas": [{"formula": "NiZn", "space_group": "P4/mmm", "share_of_atoms": 0.5, "formation_energy_eV_per_atom": -0.254, "structure_is_from": "the Materials Project"}, {"formula": "ScRh", "space_group": "Pm-3m", "share_of_atoms": 0.5, "formation_energy_eV_per_atom": -1.075, "structure_is_from": "the Materials Project"}], "energy_above_that_mixture_meV_per_atom": 51}, "structure": {"cell": {"a": 6.089}, "sites": [["Sc", "4a", 0, 0, 0], ["Ni", "4c", 0.25, 0.25, 0.25], ["Rh", "4d", 0.75, 0.75, 0.75], ["Zn", "4b", 0.5, 0.5, 0.5]], "relaxed_in": "r²SCAN", "before_relaxation": {"source": "a calculated one from the Open Quantum Materials Database", "space_group": "F-43m", "cell": {"a": 6.14}, "sites": [["Sc", "4a", 0, 0, 0], ["Ni", "4c", 0.25, 0.25, 0.25], ["Rh", "4d", 0.75, 0.75, 0.75], ["Zn", "4b", 0.5, 0.5, 0.5]]}}, "notes_on_the_results": {"notes": ["No lower state came from starting with parallel or opposed spins. The first, coarse run had moments, which died in the relaxation."]}, "run_times": {"relaxation_and_ground_state": ["The learned potential PET-OMat, first guess at the structure, which DFT may not use (4 atoms): 6 s on 4 vCPUs (AMD EPYC).", "r²SCAN single point, 7 runs: from 5 s (4 atoms, 6×6×6 k-mesh, spin-polarised) to 14 s (8 atoms, 256 k-points, spin-polarised, light settings) on 4 vCPUs (AMD EPYC), summing to 55 s.", "r²SCAN relaxation, 3 runs (4 atoms): from 12 s (9×9×9 k-mesh, spin-polarised, 5 steps) to 18 s (16×16×16 k-mesh, 4 steps) on 4 vCPUs (AMD EPYC), summing to 43 s.", "r²SCAN single point with band energies (4 atoms, 9×9×9 k-mesh, bands at 132 k-points): 6 s on 4 vCPUs (AMD EPYC).", "Together these used 7.3 vCPU-minutes."]}}